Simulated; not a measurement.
{"formula": "GeO2", "space_group": "P4_2/mnm", "property": "a dopant's or impurity's charge states, levels and formation energy", "of": {"defect": "B on Ge's site"}, "series": ["Guests on Ge's site in GeO2 (P4_2/mnm)", "B on Ge's site in different crystals"], "results": {"r²SCAN": {"method": {"name": "r²SCAN supercell at one k-point, searched from several starting structures in PBEsol, corrected for its size, and set against HSE06's band edges, with the energies of the states that are stable or nearly so from a larger supercell of 234 atoms", "program": "VASP 6.6.1 for the supercells and the alignment of the band edges, and our DFT code for the host's permittivities, gap in HSE06 and competing phases, with our own scripts for the search, the relaxations and the size correction", "known_error": "As it's run here, 23 levels of single acceptors were 0.20 eV from measured ones on average, or 48% of their mean depth, and mostly too deep. It gave no value for 1 more, which may be the harder ones. The tests of the method as it's run here weren't blind: the calculation, and our rules for which values count, were refined after results on those cases had been seen, though nothing was fitted to them. With earlier builds and no larger supercell, a blind test missed our pass mark on 15 acceptors, whose depths were 0.20 eV from measured ones on average (75% of the mean depth), and mostly too large. Localised holes have come out as much as 0.8 eV too deep, which for Zn in Ga₂O₃ was 108% of the measured depth. Formation energies were checked only for 8 interstitial 3d metals in Si, and were 0.43 eV (16%) from measured ones on average, and mostly too low.", "formation_energies": "They are VASP's, all lowered by 0.10 eV, which is our DFT code's difference from it on single points at a charge of −1, each with its own elements. That is because VASP's PAW files here are lighter."}, "values": {"host_band_gap_in_HSE06_eV": 3.76, "stable_charges": null, "transition_levels": [{"charges": "+3/+2", "above_valence_band_eV": 0.35, "below_conduction_band_eV": 3.4}, {"charges": "+2/+1", "above_valence_band_eV": null, "below_conduction_band_eV": null}, {"charges": "+1/0", "above_valence_band_eV": null, "below_conduction_band_eV": null}, {"charges": "0/-1", "rests_on": "the carrier's orbital in the distorted cell without it, which avoids self-interaction", "above_valence_band_eV": 1.4, "below_conduction_band_eV": 2.36, "kind": "hole localised at the defect"}], "formation_energy_with_fermi_level_at_valence_band_top_eV": {"+3": 1.96, "+2": 2.31, "+1": null, "0": 3.85, "-1": 5.25}, "formation_energy_with_fermi_level_in_mid_gap_eV": 3.37, "growth_for_these_energies": {"favours_the_defect": "most", "chemical_potentials_from_elements_at_0_K_eV": {"B": -4.7, "Ge": -3.25}, "in_equilibrium_with": ["O₂ gas at 1000 K and 1 bar", "solid B₂O₃ from the Materials Project"]}, "unpaired_electrons": {"+3": 0, "+2": 1, "+1": 0, "0": 1, "-1": 0}, "capture_of_a_carrier": {"charge_before": 0, "captures": "electron", "zero_phonon_line_eV": 2.36, "relaxation_energy_eV": 1.1, "mean_phonon_energy_meV": 67, "huang_rhys_factor": 16.3, "classical_barrier_to_nonradiative_capture_eV": 0.37, "emission_peak_if_radiative_eV": 1.26, "emission_width_at_300_K_eV": 0.69}}, "bader_charges": {"method": "Bader's partition of r²SCAN's density in our DFT code, on VASP's structures and spins, in units of e. They are usually much smaller than formal charges.", "by_the_cell's_charge": {"+3": {"guest": 2.44, "atom_that_it_replaces": 2.61, "nearest_neighbours": [{"element": "O", "count": 4, "mean_charge": -1.12, "in_the_perfect_crystal": -1.3}]}, "+2": {"guest": 2.45, "atom_that_it_replaces": 2.61, "nearest_neighbours": [{"element": "O", "count": 4, "mean_charge": -1.18, "in_the_perfect_crystal": -1.3}]}, "−1": {"guest": 2.44, "atom_that_it_replaces": 2.61, "nearest_neighbours": [{"element": "O", "count": 3, "mean_charge": -1.47, "in_the_perfect_crystal": -1.3}]}}}, "second_code": {"method": "Our DFT code repeated the stable states in r²SCAN as single points on VASP's structures and spins, with its own PAW files and its own energies of the elements. It then searched each for a lower electronic state, with the spin free and the atoms held. The structures, the band edges, any change in a larger supercell and any hydrogen-like estimate are taken from the first calculation, so those aren't checked. For a localised carrier only the closed shell at its structure was repeated, since its energy is taken from that.", "levels_above_valence_band": {"(+3/+2)": {"VASP_eV": 0.35, "dft_eV": 0.37, "difference_as_percent_of_the_gap": 0.5}, "(0/−1)": {"VASP_eV": 1.4, "dft_eV": 1.34, "difference_as_percent_of_the_gap": -1.5}}, "formation_energy_from_the_elements_in_mid_gap": {"VASP_eV": 2.02, "dft_eV": 1.93, "difference_as_percent": -4.8}, "search_by_charge": {"+3": "It found no state more than 0.05 eV lower.", "+2": "It found no state more than 0.05 eV lower.", "−1": "It found no state more than 0.05 eV lower."}}, "g0w0": {"method": "Our DFT code ran G₀W₀ from r²SCAN, without spin–orbit coupling, on the host's own cell, with a k-mesh of 5×3×3, and on the defect's closed shells, with the supercell's 96 sites and one k-point. A closed shell's quasiparticle gives the level with the atoms held, and our own code corrects that for the cell's size, taking its charge as a point. VASP's energy of the relaxation that follows is added where an electron leaves, and subtracted where one arrives. A level that takes several electrons at once is the mean of its steps. These levels weren't converged in the cell's size or checked against measurements, and a d or f level can depend strongly on the functional from which G₀W₀ starts.", "host's_gap_eV": 4.47, "levels": {"(+3/+2)": {"r²SCAN's_level_as_percent_of_HSE06's_gap": 9, "G₀W₀'s_level_above_its_valence_band_eV": 0.74, "as_percent_of_its_gap": 17, "steps": [{"from_charge": 3, "to_charge": 2, "G₀W₀'s_level_with_the_atoms_held_eV": 3.55, "r²SCAN's_relaxation_energy_eV": 2.82, "change_in_a_larger_supercell_eV": 0.01}]}}}}, "HSE06": {"method": {"name": "HSE06 supercell at one k-point, with the atoms relaxed from where r²SCAN left them after a search in PBEsol, and corrected for its size, with r²SCAN's changes of energy in a larger supercell of 234 atoms", "program": "Our DFT code, after the semilocal runs in VASP 6.6.1, with our own scripts for the search, the relaxations and the size correction", "known_error": "As it's run here, 22 levels of single acceptors were 0.12 eV from measured ones on average, or 29% of their mean depth. It gave no value for 2 more, which may be the harder ones. The tests of the method as it's run here weren't blind: the calculation, and our rules for which values count, were refined after results on those cases had been seen, though nothing was fitted to them. It usually binds a localised hole less deeply than the study in r²SCAN does."}, "values": {"host_band_gap_eV": 3.78, "stable_charges": null, "transition_levels": [{"charges": "+3/+2", "above_valence_band_eV": 0.54, "below_conduction_band_eV": 3.23}, {"charges": "+2/-1", "above_valence_band_eV": null, "below_conduction_band_eV": null}]}}, "DD-RSH-CAM": {"method": {"name": "DD-RSH-CAM supercell at one k-point, with the atoms relaxed from where r²SCAN left them after a search in PBEsol, and corrected for its size, with r²SCAN's changes of energy in a larger supercell of 234 atoms", "program": "Our DFT code, after the semilocal runs in VASP 6.6.1, with our own scripts for the search, the relaxations and the size correction", "known_error": "As it's run here, 20 levels of single acceptors were 0.53 eV from measured ones on average, or 122% of their mean depth, and mostly too deep. We count that as a miss. It gave no value for 4 more, which may be the harder ones. The tests of the method as it's run here weren't blind: the calculation, and our rules for which values count, were refined after results on those cases had been seen, though nothing was fitted to them. Localised holes have come out over 1 eV too deep, which for Li in MgO is over 150% of the measured depth."}, "values": {"host_band_gap_eV": 5.19, "stable_charges": null, "transition_levels": [{"charges": "+3/+2", "above_valence_band_eV": 1.48, "below_conduction_band_eV": 3.71}, {"charges": "+2/0", "above_valence_band_eV": null, "below_conduction_band_eV": null}, {"charges": "0/-1", "above_valence_band_eV": 2.2, "below_conduction_band_eV": 3.0}], "capture_of_a_carrier": {"charge_before": 0, "captures": "electron", "zero_phonon_line_eV": 3.0, "relaxation_energy_eV": 1.5, "mean_phonon_energy_meV": 62, "huang_rhys_factor": 24.0, "classical_barrier_to_nonradiative_capture_eV": 0.38, "emission_peak_if_radiative_eV": 1.5, "emission_width_at_300_K_eV": 0.79}}}}, "agreement": "This defect has no settled list of stable charges in r²SCAN, HSE06 or DD-RSH-CAM, so the functionals aren't compared on those, or on whether it has donor or acceptor levels. Of the levels that can be compared, (+3/+2) differs most: r²SCAN, HSE06 and DD-RSH-CAM put it 9%, 14% and 29% of the way up their gaps, and differ by 20% of the gap. Levels that aren't settled in r²SCAN, HSE06 and DD-RSH-CAM are left out of this comparison, and may differ more. These results aren't independent: the hybrids start from r²SCAN's structures and spins, or from each other's, and try no other charge, and r²SCAN takes HSE06's band edges.", "formation_energy_from_the_elements_in_mid_gap": {"about": "The guest comes from its element at 0 K, and any atom that it replaces returns to its own, so no compound limits their chemical potentials. The Fermi level is in the middle of HSE06's gap, and each method has its own lowest charge there. The elements have r²SCAN's structures and magnetic orders in each method, but for weak moments and moves worth under 0.05 eV, and any change that r²SCAN found in a larger supercell is added in each. Unless it's noted otherwise, the r²SCAN and rev-vdW-DF2 values are VASP's, shifted by our DFT code's difference from it on single points in r²SCAN. The HSE06 value comes from the same code and supercells as its levels, with no dispersion forces. The rev-vdW-DF2 value comes from single points in VASP on r²SCAN's structures and spins, at each charge within 0.5 eV of the lowest in r²SCAN. HSE06's and rev-vdW-DF2's formation energies haven't been checked against measurements.", "r²SCAN": {"program": "VASP, shifted towards our DFT code", "charge": -1, "energy_eV": 1.93}, "HSE06": {"no_value": "It isn't settled in this method."}, "rev-vdW-DF2": {"program": "VASP, shifted towards our DFT code", "charge": -1, "energy_eV": 1.51}, "agreement": {"on_the_sign": "they agree", "spread_as_percent_of_the_mean_size": 24}}, "explaining_quantities": {"about": "These are for the first supercell, and the charges that came out stable, except those whose energy is only an estimate. Each functional relaxes from the last one's structure, and stops once it's predicted to gain under 8 meV more (16 in r²SCAN, after its first step), so distances may be a few hundredths of an Å off its own minimum, or still the last one's. One k-point can split bonds that should be equal, by as much as 6% for a soft centre in a narrow gap, and so a splitting of that size doesn't show a real distortion. A guest's move off its site may be false too. Orbitals are Kohn–Sham ones at the supercell's one k-point, which misses the band edges, and count from that functional's own valence-band top with no correction for the cell's charge, so they aren't transition levels. The nearest atoms needn't all be bonded.", "host_band_edges_on_r²SCAN's_structure_with_the_mean_potentials_aligned": {"r²SCAN": {"valence_band_top_eV": 0.0, "conduction_band_bottom_eV": 2.48}, "HSE06": {"valence_band_top_eV": -0.94, "conduction_band_bottom_eV": 2.82}}, "host_static_permittivity_in_r²SCAN_principal_values": [10.5, 14.3, 14.3], "r²SCAN": {"moments_and_shares": "within VASP's atomic spheres", "nearest_atoms_of_the_replaced_atom_Å": {"O": [1.88, 1.88, 1.88, 1.88, 1.9, 1.9]}, "by_charge": {"+3": {"is_settled": false, "nearest_atoms_Å": {"O": [1.42, 1.45, 1.45, 1.71, 2.45, 2.48]}, "guest_off_its_site_Å": 0.84, "largest_move_of_a_host_atom_Å": 1.73, "the_cell's_moment_μB": 0, "highest_filled_orbital": {"eV": -0.26, "percent_on_the_guest": 0}, "lowest_empty_orbital": {"eV": 2.08, "percent_on_the_guest": 0}}, "+2": {"is_settled": false, "nearest_atoms_Å": {"O": [1.46, 1.47, 1.47, 1.52, 2.33, 2.55]}, "guest_off_its_site_Å": 0.73, "largest_move_of_a_host_atom_Å": 1.6, "the_cell's_moment_μB": 1, "moment_on_the_guest_μB": -0.01, "highest_filled_orbital": {"eV": -0.22, "percent_on_the_guest": 0}, "lowest_empty_orbital": {"eV": 1.29, "percent_on_the_guest": 0}}, "0": {"is_settled": false, "nearest_atoms_Å": {"O": [1.4, 1.4, 1.43, 2.48, 2.56, 2.62]}, "guest_off_its_site_Å": 0.99, "largest_move_of_a_host_atom_Å": 0.23, "percent_of_the_trapped_carrier_on_the_guest": 0}, "-1": {"is_settled": false, "nearest_atoms_Å": {"O": [1.41, 1.42, 1.42, 2.51, 2.51, 2.57]}, "guest_off_its_site_Å": 0.91, "largest_move_of_a_host_atom_Å": 0.23, "the_cell's_moment_μB": 0, "highest_filled_orbital": {"eV": 0.3, "percent_on_the_guest": 0}, "lowest_empty_orbital": {"eV": 3.55, "percent_on_the_guest": 0}}}}, "HSE06": {"moments_and_shares": "Hirshfeld's and Voronoi's, in our DFT code", "nearest_atoms_of_the_replaced_atom_Å": {"O": [1.88, 1.88, 1.88, 1.88, 1.91, 1.91]}, "by_charge": {"+3": {"is_settled": false, "nearest_atoms_Å": {"O": [1.41, 1.45, 1.45, 1.72, 2.46, 2.47]}, "guest_off_its_site_Å": 0.84, "largest_move_of_a_host_atom_Å": 1.75, "the_cell's_moment_μB": 0, "highest_filled_orbital": {"eV": -0.25, "percent_on_the_guest": 0}, "lowest_empty_orbital": {"eV": 4.36, "percent_on_the_guest": 0}}, "+2": {"is_settled": false, "nearest_atoms_Å": {"O": [1.46, 1.47, 1.47, 1.52, 2.33, 2.57]}, "guest_off_its_site_Å": 0.73, "largest_move_of_a_host_atom_Å": 1.63, "the_cell's_moment_μB": 1, "moment_on_the_guest_μB": 0.01, "highest_filled_orbital": {"eV": -0.2, "percent_on_the_guest": 0}, "lowest_empty_orbital": {"eV": 2.69, "percent_on_the_guest": 1}}, "-1": {"is_settled": false, "nearest_atoms_Å": {"O": [1.41, 1.41, 1.41, 2.54, 2.57, 2.57]}, "guest_off_its_site_Å": 0.95, "largest_move_of_a_host_atom_Å": 0.23, "the_cell's_moment_μB": 0, "highest_filled_orbital": {"eV": 0.2, "percent_on_the_guest": 0}, "lowest_empty_orbital": {"eV": 4.89, "percent_on_the_guest": 0}}}}, "DD-RSH-CAM": {"moments_and_shares": "Hirshfeld's and Voronoi's, in our DFT code", "nearest_atoms_of_the_replaced_atom_Å": {"O": [1.87, 1.87, 1.87, 1.87, 1.92, 1.92]}, "by_charge": {"+3": {"is_settled": false, "nearest_atoms_Å": {"O": [1.41, 1.45, 1.45, 1.72, 2.46, 2.48]}, "guest_off_its_site_Å": 0.85, "largest_move_of_a_host_atom_Å": 1.78, "the_cell's_moment_μB": 0, "highest_filled_orbital": {"eV": -0.24, "percent_on_the_guest": 0}, "lowest_empty_orbital": {"eV": 5.92, "percent_on_the_guest": 0}}, "+2": {"is_settled": false, "nearest_atoms_Å": {"O": [1.44, 1.47, 1.47, 1.55, 2.35, 2.66]}, "guest_off_its_site_Å": 0.79, "largest_move_of_a_host_atom_Å": 1.66, "the_cell's_moment_μB": 1, "moment_on_the_guest_μB": 0.01, "highest_filled_orbital": {"eV": -0.04, "percent_on_the_guest": 0}, "lowest_empty_orbital": {"eV": 4.74, "percent_on_the_guest": 1}}, "0": {"is_settled": false, "nearest_atoms_Å": {"O": [1.4, 1.4, 1.42, 2.47, 2.64, 2.65]}, "guest_off_its_site_Å": 1.01, "largest_move_of_a_host_atom_Å": 0.25, "the_cell's_moment_μB": 1, "moment_on_the_guest_μB": 0.0, "highest_filled_orbital": {"eV": 0.09, "percent_on_the_guest": 0}, "lowest_empty_orbital": {"eV": 4.29, "percent_on_the_guest": 0}}, "-1": {"is_settled": false, "nearest_atoms_Å": {"O": [1.4, 1.41, 1.41, 2.49, 2.65, 2.65]}, "guest_off_its_site_Å": 1.01, "largest_move_of_a_host_atom_Å": 0.24, "the_cell's_moment_μB": 0, "highest_filled_orbital": {"eV": 0.23, "percent_on_the_guest": 0}, "lowest_empty_orbital": {"eV": 6.42, "percent_on_the_guest": 0}}}}}, "structure": {"host": {"relaxed_in": "r²SCAN", "relaxed_by": "our DFT code", "cell": {"a": 4.412, "c": 2.87}, "sites": [["Ge", "2a", 0, 0, 0], ["O", "4f", 0.3061, 0.3061, 0]], "starting_structure": "a measured one from the Crystallography Open Database"}, "defect_in_r²SCAN": {"supercell_vectors_Å": [[0.0, 8.823, -5.74], [8.823, 0.0, -5.74], [-8.823, 0.0, -5.74]], "the_16_nearest_atoms_from_the_guest_by_charge_Å": {"+3, not settled": [["O", 1.33, 0.48, 0.01], ["O", -0.7, 0.13, -1.26], ["O", -0.67, 0.02, 1.29], ["O", 0.2, -1.69, -0.12], ["O", 0.76, -1.89, -1.36], ["O", -1.27, -2.13, -0.06], ["O", -1.3, 2.25, 0.03], ["Ge", -2.16, 1.39, -1.41], ["Ge", -0.01, -0.77, -2.84], ["Ge", -2.17, 1.38, 1.45], ["Ge", 2.27, 1.38, -1.44], ["O", -2.99, 0.49, 0.01], ["Ge", 2.28, 1.39, 1.46], ["Ge", -0.05, -0.7, 2.97], ["O", 1.41, 0.46, -2.82], ["O", 0.91, 2.7, 1.44]], "+2, not settled": [["O", 1.28, 0.7, 0.02], ["O", -0.74, 0.21, -1.25], ["O", -0.69, 0.1, 1.3], ["O", 0.46, -1.45, -0.08], ["O", 0.92, -1.65, -1.37], ["O", -1.51, -2.05, 0.01], ["O", -1.33, 2.36, 0.03], ["Ge", -0.05, -0.67, -2.81], ["Ge", -2.19, 1.48, -1.4], ["Ge", -2.2, 1.48, 1.45], ["Ge", -0.11, -0.6, 2.96], ["Ge", 2.22, 1.51, -1.43], ["Ge", 2.22, 1.51, 1.46], ["O", -3.04, 0.6, 0.03], ["O", 1.35, 0.61, -2.82], ["O", 1.35, 0.56, 2.85]], "0, not settled": [["O", 1.34, 0.38, -0.01], ["O", -0.67, -0.03, 1.23], ["O", -0.66, -0.05, -1.27], ["O", -1.27, 2.14, -0.01], ["O", 1.01, -1.86, 1.45], ["O", 1.05, -1.86, -1.51], ["O", -1.26, -2.37, -0.03], ["Ge", -2.13, 1.25, 1.42], ["Ge", -2.13, 1.25, -1.44], ["Ge", 0.17, -1.05, 2.77], ["Ge", 2.32, 1.23, 1.45], ["Ge", 2.32, 1.25, -1.46], ["O", -2.99, 0.4, -0.01], ["Ge", 0.1, -0.98, -2.85], ["O", 0.95, 2.57, 1.41], ["O", 0.95, 2.56, -1.43]], "-1, not settled": [["O", 1.33, 0.45, 0.0], ["O", -0.68, 0.04, -1.25], ["O", -0.68, 0.03, 1.25], ["O", 0.99, -1.78, -1.46], ["O", 0.99, -1.78, 1.46], ["O", -1.3, 2.22, 0.0], ["O", -1.3, -2.3, 0.0], ["Ge", -2.14, 1.32, -1.42], ["Ge", -2.14, 1.33, 1.43], ["Ge", 0.15, -0.97, -2.79], ["Ge", 0.15, -0.97, 2.79], ["Ge", 2.29, 1.3, -1.46], ["Ge", 2.29, 1.3, 1.46], ["O", -3.0, 0.47, 0.0], ["O", 0.93, 2.64, -1.42], ["O", 0.93, 2.64, 1.42]]}}}, "notes": {"on all the methods": ["Charges from +3 to −1 were calculated, in a supercell of 96 atoms whose images lie 10.5 Å apart. There, at one mean-value k-point, away from Γ, VASP relaxed 80 defect structures with PBEsol, and then, with r²SCAN, the best at each charge that the defect held. A relaxation stops, often at its first step in the second functional, once it is predicted to gain under 4 meV more in the first or 8 meV in the second (16 after its first step), and that gain is counted. One that runs out of steps may have up to 50 meV left. The size correction (after Kumagai and Oba) uses a static permittivity of 10.5 to 14.3 by axis. Of the structures in PBEsol, 48 began from random distortions, at charges of +3, +2, 0 and −1, and 24 of these came to no usable end. Where PBEsol left other forms near the best there, the lowest few were relaxed in r²SCAN too. Last, four in PBEsol began from the best structure of a nearby charge. That stage found no clearly lower state that is counted.", "This B has no valence electron left to give once the defect's charge is −1, so at +3 the further holes are on the host's atoms.", "Only the nearest neighbours are listed, so longer bonds may be left out.", "Every value leaves out spin–orbit coupling, which in r²SCAN hardly changes the host's gap.", "The host was relaxed with its symmetry kept. On a coarser k-mesh that both codes took, VASP's gap with the supercell's PAW files differs from our DFT code's in HSE06 by −0.042 eV (−1.1%), and in DD-RSH-CAM by −0.134 eV (−2.6%). The conduction-band bottom is set by our DFT code's gap, so depths below it from VASP's cells would change by as much against VASP's own.", "DD-RSH-CAM's share of exact exchange comes from the electronic permittivity in r²SCAN, and wasn't made self-consistent. Fitted to the screening in the random-phase approximation on r²SCAN's bands, its inverse range is 1.53 Å⁻¹.", "The search can still miss a lower structure. In 91 settled defects of a random sample, twelve further random starting structures at each charge that they held lowered the least energy at some Fermi level by over 0.1 eV in 11, in r²SCAN's first supercell. The median of those falls was 0.4 eV (17% of the gap), and the largest 1.9 eV. Counting unstable charges too, 27 of 424 states fell by over 0.1 eV. This record's values include no such further random structures.", "To scale any error here, 0.1 eV is 2.7% of this crystal's gap in HSE06. The tests and other runs of ours that the methods' notes cite mostly used earlier builds of the programs."], "on r²SCAN": ["Aligned by the mean electrostatic potential, HSE06's valence-band top lies 0.94 eV below r²SCAN's, and its conduction-band bottom 0.34 eV above r²SCAN's, whose gap is 2.48 eV with the supercell's settings. Unless it is said below, a deep level stays put while those edges move, so its depth changes by that edge's shift.", "With r²SCAN, VASP also relaxed the states that are stable or nearly so in a larger supercell, of 234 atoms whose images lie 13.5 Å apart, and corrected them likewise. That changed their energies by −0.01 eV at +3, 0.00 eV at +2, 0.00 eV at +1, −0.01 eV at 0, +0.01 eV at 0 with the hole trapped, −0.02 eV at 0 with the hole trapped in another way and −0.02 eV at −1. The results include those changes, while the structures and the relaxation that follows a capture are the first cell's. Any other charge takes the change of the nearest one that was repeated without a trapped carrier. Counting from the valence-band top, the first cell alone gave (+3/+2) at 0.35 eV; (+2/0) unsettled at 0.78 eV; (0/−1) at 1.39 eV.", "The charges' crossing (+2/−1) lies 0.98 eV above the valence-band top. At the level (0/−1) the hole is localised on a single O (one with 2 Ge neighbours). Its energy is taken from the orbital that it empties, in the distorted cell with that orbital filled, since r²SCAN would spread it out, and moves with the valence-band top from r²SCAN to HSE06.", "At a charge of −1, it has 3 O at 1.42 Å, where Ge had 6 O at 1.88 to 1.91 Å (of which 3 O are now 2.51 to 2.64 Å away), and lies 0.9 Å off the site. At a charge of +2, with one unpaired electron and 77% of the atoms' spin on two O, it has 4 O at 1.46 to 1.52 Å, where Ge had 6 O at 1.88 to 1.91 Å (of which 2 O are now 2.33 to 2.55 Å away), and lies 0.7 Å off the site, and one O atom has moved 1.6 Å towards the defect's site, and two O have formed a bond of 1.38 Å. At a charge of +3, it has 4 O at 1.42 to 1.71 Å, where Ge had 6 O at 1.88 to 1.91 Å (of which 2 O are now 2.45 to 2.48 Å away), and lies 0.8 Å off the site, and one O atom has moved 1.7 Å off its site, and two O have formed a bond of 1.38 Å. At a charge of 0 the defect has the localised hole. 79% of its orbital is on one O. The O's 2 bonds to Ge, of 1.78 Å, lengthen by 0.10 Å.", "At a charge of 0 the defect can capture an electron from the conduction-band bottom, which frees 2.36 eV. The atoms then move, by 1.8 amu^½ Å in mass-weighted distance, and give 1.10 eV to phonons, so the emission peaks at 1.26 eV. Of that relaxation, 0.34 eV is the correction for the cell's size, mostly for the ions' polarisation beyond it. The motion and its forces are only those within the cell. By the forces that set off that motion, the phonons' mean energy is 67 meV, and so the Huang–Rhys factor is 16. That makes the band 0.64 eV wide at half its height in the cold, and 0.69 eV at 300 K. The two states' parabolas cross 0.37 eV up, which is the classical barrier to capture without light. Any error in HSE06's gap passes into these energies. Stiff modes rule the phonons' mean energy, so the Huang–Rhys factor is a lower bound. In our tests of an earlier version of this method in GaN, emission peaks were 0.15 to 0.9 eV too low, or 4 to 26% of its gap.", "The closed shell at a charge of +1 came out unstable beside a stable open one, from whose structure it may not have been started. So a lower form or spin of it may have been missed, and its energy and levels aren't settled.", "These numbers aren't settled, and are only for information. The charges that came out stable are +3, +2, 0 and −1. With the Fermi level at the valence-band top, the formation energy came out at 3.84 eV at a charge of +1. Counted from the valence-band top, the runs put the level (+2/0) at 0.77 eV.", "O₂ is taken as no richer than at 1000 K and 1 bar, and all else is at 0 K.", "The level (+3/+2) lies inside r²SCAN's own valence band, and would leave the gap if it moved with that edge to HSE06's. Its structure at a charge of +1 isn't described here, and may differ by bonds that are broken or made. HSE06 often makes so wide a gap too narrow, by a few tenths of an eV or, in the widest, by over 2 eV, so levels may lie further from one edge or both than is given, and one just inside the true gap may be missed. The edges' error also passes into the formation energies of charged states, and of those with a shallow or localised carrier.", "At a charge of +3 or +2, some of the holes are in a bond between the host's own O atoms. In r²SCAN the lowest such bond that we found in the perfect crystal, calculated likewise, has its own level (+2/0) 0.73 eV below the valence-band top. The perfect crystal wasn't tried with several such bonds, which may attract each other, so a level at which a second one forms may still be the host's.", "The chemical potentials rest on energies at 0 K in r²SCAN, by our DFT code, of the elements, the host and any competing phases, each relaxed within its symmetry and searched for lower magnetic states in small cells. Those phases were picked from lists of known and predicted crystals by earlier calculations and learned potentials' estimates, so one may have been missed. Unmeasured cells that seem to be only the host with a little of the guest weren't counted.", "Between the charges +3 and +2 this B's Bader charge changes by only 0.01 e, so the carriers that make that difference probably lie mostly on the host's atoms.", "Between the charges +2 and −1 this B's Bader charge changes by only 0.01 e, so the carriers that make that difference probably lie mostly on the host's atoms."], "on HSE06": ["Our DFT code then relaxed the perfect cell and six of the defect's structures in HSE06, on the same lattice. The perfect cell's atoms moved by up to 0.01 Å, which gained 0.04 eV, and the defect's structures were given the same moves beforehand. The valence-band top and the gap of 3.78 eV are HSE06's by our DFT code for the crystal's own cell, whose atoms were relaxed likewise, but on a k-mesh and with its symmetry kept. That widened the gap by 0.02 eV.", "The study in r²SCAN has these doubts. The closed shell at a charge of +1 came out unstable beside a stable open one, from whose structure it may not have been started. So a lower form or spin of it may have been missed, and its energy and levels aren't settled. The hybrid started only from its structures, so a level beside a charge of +1 isn't settled here either.", "At each structure's end our DFT code searched for a lower electronic state, with the net spin free. The atoms were held in that search, so it can miss a state that is lower only once they have moved. For the states that count it found none more than 0.03 eV lower.", "With r²SCAN, VASP also relaxed the states that are stable or nearly so in a larger supercell, of 234 atoms whose images lie 13.5 Å apart, and corrected them likewise. That changed their energies by −0.01 eV at +3, 0.00 eV at +2, 0.00 eV at +1, −0.02 eV at 0 and −0.02 eV at −1. HSE06 wasn't run in that cell, and its energies at those charges are given the same changes. Any other charge takes the change of the nearest one that was repeated without a trapped carrier. Where its own hole is spread and not trapped, that state takes the change of the one without it.", "As the Fermi level rises through the gap, the defect's charge seems to go from +3 to +2, then −1. (+3/+2) lies 0.54 eV above the valence-band top and 3.23 eV below the conduction-band bottom. (+2/−1) isn't settled, and came out 1.00 eV above the valence-band top and 2.77 eV below the conduction-band bottom. It takes more than one electron at once (negative U), and there the charge +1 lies 0.30 eV higher and 0 lies 0.05 eV higher.", "Counting from the valence-band top, the study from r²SCAN's energies, in HSE06's gap of 3.76 eV on r²SCAN's structure, has (+3/+2) at 0.35 eV; (+2/0) unsettled at 0.77 eV; (0/−1) at 1.40 eV. That study's energy at a charge of 0 isn't plain r²SCAN's, whose self-interaction tends to spread a carrier. The trapped hole's energy is taken from its orbital, as calculated in the same structure without that carrier. Not all of that study's levels are settled.", "At a charge of −1, it has 3 O at 1.41 Å, where Ge had 6 O at 1.87 to 1.92 Å (of which 3 O are now 2.57 to 2.71 Å away), and lies 0.9 Å off the site. At a charge of +2, with one unpaired electron and 76% of the atoms' spin on two O, it has 4 O at 1.46 to 1.52 Å, where Ge had 6 O at 1.87 to 1.92 Å (of which 2 O are now 2.33 to 2.57 Å away), and lies 0.7 Å off the site, and one O atom has moved 1.6 Å towards the defect's site, and two O have formed a bond of 1.36 Å. At a charge of +3, it has 4 O at 1.41 to 1.72 Å, where Ge had 6 O at 1.87 to 1.92 Å (of which 2 O are now 2.46 Å away), and lies 0.8 Å off the site, and one O atom has moved 1.8 Å off its site, and two O have formed a bond of 1.37 Å.", "The defect's own relaxation in HSE06 gained 0.11 eV at +3, 0.05 eV at +2, 0.05 eV at +1, 0.24 eV at 0 and 0.06 eV at −1. With self-interaction taken out, the study in r²SCAN traps a hole 1.40 eV from the valence-band top, at a charge of 0. Methods can differ by half an eV or more on such a carrier, even on one structure.", "The following capture's numbers are only for information, and aren't settled, since one of its two states isn't counted as stable. At a charge of 0 the defect can capture an electron from the conduction-band bottom, which frees 2.82 eV. Of that relaxation, 0.34 eV is the correction for the cell's size, mostly for the ions' polarisation beyond it. The motion and its forces are only those within the cell. By the forces that set off that motion, the phonons' mean energy is 74 meV, and so the Huang–Rhys factor is 18. That makes the band 0.74 eV wide at half its height in the cold, and 0.78 eV at 300 K. The two states' parabolas cross 0.42 eV up, which is the classical barrier to capture without light. Any error in HSE06's gap passes into these energies. This capture is at the level (0/−1), 0.95 eV above the valence-band top and 2.82 eV below the conduction-band bottom. That isn't among the levels above, since the state at a charge of 0 misses being stable by 0.05 eV where it comes nearest. In that state, with one unpaired electron and 81% of the atoms' spin on one O, it has 3 O at 1.40 Å, where Ge had 6 O at 1.87 to 1.92 Å (of which 3 O are now 2.63 to 2.68 Å away), and lies 1.0 Å off the site.", "HSE06 often makes so wide a gap too narrow, by a few tenths of an eV or, in the widest, by over 2 eV, so levels may lie further from one edge or both than is given, and one just inside the true gap may be missed.", "The search can miss holes that are trapped on separate anions, and the hybrid was given a further start for them only where its notes say so, on one choice of atoms. So a state with several holes may lie lower than any here, by some tenths of an eV or more, which would move or add levels on the valence band's side.", "At a charge of +3 or +2, some of the holes are in a bond between the host's own O atoms. In HSE06 the lowest such bond that we found in the perfect crystal, calculated likewise, has its own level (+2/0) 0.55 eV below the valence-band top. The perfect crystal wasn't tried with several such bonds, which may attract each other, so a level at which a second one forms may still be the host's."], "on DD-RSH-CAM": ["Our DFT code then relaxed the perfect cell and six of the defect's structures in DD-RSH-CAM, on the same lattice. The perfect cell's atoms moved by up to 0.01 Å, which gained 0.12 eV, and the defect's structures were given the same moves beforehand. The valence-band top and the gap of 5.19 eV are DD-RSH-CAM's by our DFT code for the crystal's own cell, whose atoms were relaxed likewise, but on a k-mesh and with its symmetry kept. That widened the gap by 0.04 eV. DD-RSH-CAM's share of exact exchange falls from 100% at short range to 25% at long range, which is the inverse of the crystal's electronic permittivity, and is half way between at 0.3 Å.", "The study in r²SCAN has these doubts. The closed shell at a charge of +1 came out unstable beside a stable open one, from whose structure it may not have been started. So a lower form or spin of it may have been missed, and its energy and levels aren't settled. The hybrid started only from its structures, so a level beside a charge of +1 isn't settled here either.", "At each structure's end our DFT code searched for a lower electronic state, with the net spin free. The atoms were held in that search, so it can miss a state that is lower only once they have moved. For the states that count it found none more than 0.03 eV lower.", "With r²SCAN, VASP also relaxed the states that are stable or nearly so in a larger supercell, of 234 atoms whose images lie 13.5 Å apart, and corrected them likewise. That changed their energies by −0.01 eV at +3, 0.00 eV at +2, 0.00 eV at +1, −0.02 eV at 0 and −0.02 eV at −1. DD-RSH-CAM wasn't run in that cell, and its energies at those charges are given the same changes. Any other charge takes the change of the nearest one that was repeated without a trapped carrier. Where its own hole is spread and not trapped, that state takes the change of the one without it.", "As the Fermi level rises through the gap, the defect's charge seems to go from +3 to +2, then 0, then −1. (+3/+2) lies 1.48 eV above the valence-band top and 3.71 eV below the conduction-band bottom. (+2/0) isn't settled, and came out 1.95 eV above the valence-band top and 3.25 eV below the conduction-band bottom. It takes more than one electron at once (negative U), and there the charge +1 lies 0.35 eV higher. (0/−1) lies 2.20 eV above the valence-band top and 3.00 eV below the conduction-band bottom.", "Counting from the valence-band top, the study from r²SCAN's energies, in HSE06's gap of 3.8 eV, has (+3/+2) at 0.35 eV; (+2/0) unsettled at 0.77 eV; (0/−1) at 1.40 eV. That puts (+3/+2) 3.41 eV and (0/−1) 2.36 eV below HSE06's conduction-band bottom. That study's energy at a charge of 0 isn't plain r²SCAN's, whose self-interaction tends to spread a carrier. The trapped hole's energy is taken from its orbital, as calculated in the same structure without that carrier. Not all of that study's levels are settled.", "At a charge of −1, it has 3 O at 1.40 Å, where Ge had 6 O at 1.87 to 1.92 Å (of which 3 O are now 2.65 to 2.78 Å away), and lies 1.0 Å off the site. At a charge of 0, with one unpaired electron and 87% of the atoms' spin on one O, it has 3 O at 1.40 Å, where Ge had 6 O at 1.87 to 1.92 Å (of which 3 O are now 2.64 to 2.78 Å away), and lies 1.0 Å off the site. At a charge of +2, with one unpaired electron and 81% of the atoms' spin on two O, it has 4 O at 1.44 to 1.55 Å, where Ge had 6 O at 1.87 to 1.92 Å (of which 2 O are now 2.35 to 2.66 Å away), and lies 0.8 Å off the site, and one O atom has moved 1.7 Å towards the defect's site, and two O have formed a bond of 1.29 Å. At a charge of +3, it has 4 O at 1.41 to 1.72 Å, where Ge had 6 O at 1.87 to 1.92 Å (of which 2 O are now 2.47 Å away), and lies 0.9 Å off the site, and one O atom has moved 1.8 Å off its site, and two O have formed a bond of 1.36 Å.", "The defect's own relaxation in DD-RSH-CAM gained 0.25 eV at +3, 0.19 eV at +2, 0.14 eV at +1, 0.13 eV at 0 and 0.16 eV at −1. With self-interaction taken out, the study in r²SCAN traps a hole 1.40 eV from the valence-band top, at a charge of 0. Methods can differ by half an eV or more on such a carrier, even on one structure.", "At a charge of 0 the defect can capture an electron from the conduction-band bottom, which frees 3.00 eV. The atoms then move, by 2.3 amu^½ Å in mass-weighted distance, and give 1.50 eV to phonons, so the emission peaks at 1.50 eV. Of that relaxation, 0.35 eV is the correction for the cell's size, mostly for the ions' polarisation beyond it. The motion and its forces are only those within the cell. By the forces that set off that motion, the phonons' mean energy is 62 meV, and so the Huang–Rhys factor is 24. That makes the band 0.72 eV wide at half its height in the cold, and 0.79 eV at 300 K. The two states' parabolas cross 0.38 eV up, which is the classical barrier to capture without light. Any error in DD-RSH-CAM's gap passes into these energies. Stiff modes rule the phonons' mean energy, so the Huang–Rhys factor is a lower bound. This hybrid's light, as it's calculated here, wasn't checked against measurement.", "In our tests on oxides of Zn, Cd or main-group metals, DD-RSH-CAM's gap was usually wider than the measured one, in nine of them by 0.7 eV on average. So this gap may be too wide, and levels may lie nearer one edge or both than is given.", "The search can miss holes that are trapped on separate anions, and the hybrid was given a further start for them only where its notes say so, on one choice of atoms. So a state with several holes may lie lower than any here, by some tenths of an eV or more, which would move or add levels on the valence band's side.", "At a charge of +3 or +2, some of the holes are in a bond between the host's own O atoms. In DD-RSH-CAM the lowest such bond that we found in the perfect crystal, calculated likewise, has its own level (+2/0) 0.50 eV above the valence-band top. The perfect crystal wasn't tried with several such bonds, which may attract each other, so a level at which a second one forms may still be the host's."]}, "run_times": ["HSE06 single point, with a search for lower states, in our DFT code, 2 runs (96 atoms): 241 to 311 s each on 8 vCPUs (AMD EPYC, Intel Xeon).", "HSE06 relaxation, with a search for lower states, in our DFT code, 7 runs (96 atoms): 208 to 4,459 s each on 8 vCPUs (AMD EPYC, Intel Xeon).", "HSE06 band edges of the host in our DFT code (6 atoms): 5 s on 16 vCPUs (AMD EPYC).", "HSE06 relaxation of the host's own cell in our DFT code (6 atoms): 18 s on 8 vCPUs (AMD EPYC).", "HSE06 band edges of the host in our DFT code (6 atoms): 11 s on 8 vCPUs (AMD EPYC).", "DD-RSH-CAM single point, with a search for lower states, in our DFT code, 2 runs (96 atoms): 263 to 430 s each on 8 vCPUs (AMD EPYC).", "DD-RSH-CAM relaxation, with a search for lower states, in our DFT code, 7 runs (96 atoms): 293 to 2,904 s each on 8 vCPUs (AMD EPYC, Intel Xeon).", "DD-RSH-CAM band edges of the host in our DFT code (6 atoms): 8 s on 16 vCPUs (AMD EPYC).", "DD-RSH-CAM relaxation of the host's own cell in our DFT code (6 atoms): 23 s on 8 vCPUs (AMD EPYC).", "DD-RSH-CAM band edges of the host in our DFT code (6 atoms): 26 s on 8 vCPUs (AMD EPYC).", "HSE06 single point of a reference in our DFT code, 2 runs (2 to 12 atoms): 20 s each on 8 vCPUs (AMD EPYC).", "r²SCAN single point, with a search for lower states, in our DFT code, 5 runs (96 atoms): 46 to 173 s each on 8 vCPUs (AMD EPYC, Intel Xeon).", "r²SCAN single point of a reference in our DFT code, 2 runs (2 to 12 atoms): 4 s each on 8 vCPUs (AMD EPYC).", "G₀W₀ of the host in our DFT code (6 atoms): 15 s on 16 vCPUs (Intel Xeon).", "G₀W₀ of a doped supercell in our DFT code (96 atoms): 338 s on 16 vCPUs (Intel Xeon)."]}